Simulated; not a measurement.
{"material": "A free film of non-polar orthorhombic (Pbcn) Hf0.5Zr0.5O2 with (100) faces, 8 layers of cations thick, at its crystal's own lattice, bare", "series": ["A free film of Hf0.5Zr0.5O2 with faces that come from the fluorite cube's {100}, 8 layers of cations thick, at its crystal's own lattice, bare. What changes is the phase and its face.", "A free film of non-polar orthorhombic (Pbcn) Hf0.5Zr0.5O2 with (100) faces, at its crystal's own lattice, bare. What changes is the thickness.", "A free film of a compound in the phase non-polar orthorhombic (Pbcn) with (100) faces, 8 layers of cations thick, at its crystal's own lattice, bare. What changes is the compound."], "method": "Plane-wave PAW DFT in VASP 6.6.1, with static nuclei and a 600 eV cutoff, on a neutral periodic film of Hf8Zr8O32 with 14 Å of vacuum and a dipole correction. It was cut from the crystal's r²SCAN+rVV10 structure (indexed on a cell of 4.949, 5.694 and 5.209 Å at 90.0°, 90.0° and 90.0°), with a face of 5.209 × 5.694 Å at 90.0°. Hf and Zr fill alternate planes, which cross the film. Energies are on a 2×2 k-mesh that is shifted off Γ. Levels are on a 2×2 one with Γ, which can miss a band's edge, and so are HSE06's energies, as differences from r²SCAN+rVV10's. One-shot HSE06 is HSE06's energy and levels on r²SCAN+rVV10's orbitals, without self-consistency. There is no vibrational energy, substrate or electrode. The learned potential PET-MAD, with an electrostatic term of ours, relaxed 192 arrangements of a face on 1 cut between the layers of cations, with the inside held, and then 18 whole films. It also relaxed 14 starts made from the forms that like films take at another thickness or strain, in a smaller cell or in a like compound, or from its own with Hf and Zr exchanged. With steps from PET-MAD, r²SCAN+rVV10 relaxed 3 structures, and this is the lowest that keeps the phase. The others ended +0.13 and -0.57 eV from it. No larger cell was searched, and no other phase unless this film or a like one fell into it. Every atom was free, with no symmetry. The other functionals' values are single points on that structure and on its crystal's. By our own marks, a film keeps its phase if at most a twentieth of its middle layers' bonds break, as few are new, and as vectors they lie within 0.35 Å of the crystal's on average. A bond that moves by over 1.2 Å counts as broken.", "known_errors": ["r²SCAN+rVV10's bare surface energies, as means over Wulff shapes, against 17 measured on oxides, nearly all by calorimetry on powders: 28% off on average (our mark is 25%), and 7 are too large in size; the changes between them are 79% off (mark 50%), and 37 of 49 go the right way. This missed our marks. The measurements disagree too: monoclinic ZrO2 has 3.45 J/m² by its heat of solution (Radha et al., 2009), and 1.93 by that of adsorbing water (Drazin and Castro, 2015).", "r²SCAN+rVV10's shifts of the outer atoms, against 18 from diffraction on TiO2, Al2O3, MgO and ZnO: 64% off on average (our mark is 40%), and 12 are too large in size; 16 of 18 have the right sign. This missed our marks.", "The crystals' ionisation energies in HSE06, one-shot or self-consistent, against 9 from photoemission on oxides and GaN: 7% off on average (our mark is 10%), and 3 are too large in size; the changes between them are 71% off (mark 50%), and 24 of 27 go the right way. This missed our marks.", "A search with twice the effort, from another seed, found a lower form, by over 0.02 J/m², in 0 of 40 bare films that keep their phase. The largest gain was 0.00 J/m², or 0% of their mean surface energy.", "The records give the forms so found, but a film with no such start may have missed as much.", "In PBEsol, Quantum ESPRESSO's energies for each area differ from VASP's by 1.1% on average, in 82 of our bare films.", "On average over the 306 of our bare Hf0.5Zr0.5O2 films that had both, one-shot HSE06 differs from self-consistent HSE06 by 0.2% in the energy for each area, +0.05 eV (+0.6%) in the ionisation energy and +0.13 eV (+2.4%) in the gap."], "doubts": ["Some of these results are doubtful; see the notes after them."], "thickness_at_the_crystal's_density_nm": 1.98, "r²SCAN+rVV10_phase": "Of the 60 bonds that its middle has as cut, it has broken 0, and it has made 0 new. As vectors they lie 0.02 Å from the crystal's. The coordination there is 5.8. So it keeps its phase. It is only metastable, as another film that was found lies 0.57 eV a cell (35 meV per cation) lower in r²SCAN+rVV10, at the same lattice. Of the 60 bonds that that one's middle has as cut, it has broken 6, and it has made 13 new. As vectors they lie 0.75 Å from the crystal's. The coordination there is 6.2. So it has left its phase, as it was cut. Of the compound's crystals that we calculated, each turned and strained to fit, the nearest to its middle is monoclinic (P2₁/c), with the atoms a root-mean-square 0.16 Å off, and the next is non-polar orthorhombic (Pbcn), at 0.32 Å. That is no close fit.", "energies": {"about": "The film's energy over that of its crystal, for the area of its two faces, so it's their mean.", "surface_energy_J_per_m2": {"r²SCAN+rVV10": 2.257, "r²SCAN": 2.033, "PBEsol": 1.858, "LDA": 2.059, "one-shot HSE06": 1.885, "HSE06": 1.879, "spread_as_percent_of_the_main_value": 18}, "the_compound's_usual_phase": "monoclinic (P2₁/c)", "the_film's_energy_over_that_phase's_crystal_meV_per_cation": {"r²SCAN+rVV10": 654.2, "r²SCAN": 577.9, "PBEsol": 576.1, "LDA": 670.8, "one-shot HSE06": 518.4, "HSE06": 518.9}, "its_own_crystal's_part_of_that_meV_per_cation": {"r²SCAN+rVV10": 131.9, "r²SCAN": 107.4, "PBEsol": 146.2, "LDA": 194.4, "one-shot HSE06": 82.2, "HSE06": 84.1}}, "r²SCAN+rVV10_stress": {"about": "The film's stress beyond its crystal's, as the mean of its two faces. It's positive where a face would shrink, and x is along the cell's first axis.", "surface_stress_N_per_m": {"xx": -3.58, "yy": -0.53, "xy": -0.23}}, "levels_eV": {"the_top's_vacuum_over_the_bottom's": {"r²SCAN+rVV10": 0.0, "r²SCAN": 0.0, "PBEsol": 0.0, "LDA": 0.0, "HSE06": 0.0}, "about_the_edges": "Against the vacuum beside each face. The film's own edges are its last filled and first empty levels, wherever in the film they lie. The crystal's edges are those of the bulk, placed by the mean potential at the middle layers' cations, so they leave out surface states and confinement.", "the_film's_own_edges": {"r²SCAN+rVV10": {"top": {"ionisation_energy": 7.6, "electron_affinity": 3.02}, "bottom": {"ionisation_energy": 7.59, "electron_affinity": 3.02}, "gap": 4.58}, "one-shot HSE06": {"top": {"ionisation_energy": 8.35, "electron_affinity": 2.68}, "bottom": {"ionisation_energy": 8.34, "electron_affinity": 2.68}, "gap": 5.66}, "HSE06": {"top": {"ionisation_energy": 8.33, "electron_affinity": 2.75}, "bottom": {"ionisation_energy": 8.33, "electron_affinity": 2.74}, "gap": 5.59}}, "the_crystal's_edges": {"r²SCAN+rVV10": {"top": {"ionisation_energy": 7.92, "electron_affinity": 2.73}, "bottom": {"ionisation_energy": 7.92, "electron_affinity": 2.73}, "gap": 5.19}, "one-shot HSE06": {"top": {"ionisation_energy": 8.67, "electron_affinity": 2.27}, "bottom": {"ionisation_energy": 8.67, "electron_affinity": 2.27}, "gap": 6.4}, "HSE06": {"top": {"ionisation_energy": 8.67, "electron_affinity": 2.38}, "bottom": {"ionisation_energy": 8.67, "electron_affinity": 2.37}, "gap": 6.29}}}, "r²SCAN+rVV10_structure": {"about": "Coordinations are Hoppe's effective ones, with their weighted bond lengths. An anion's charge is Bader's, with its hydrogens'. A face's anions are those down to 1.2 Å under its outer layer of cations.", "space_group_within_0.05_A": "Pc", "its_cut_leaves_two_like_faces": true, "the_crystal": {"coordination": 5.8, "bond_A": 2.089, "bader_charge_e": 2.68, "anions": ["8 O on 3 cations at 2.10 Å, -1.34 e"]}, "layers_of_cations_from_the_top": {"coordination": [4.7, 5.9, 5.8, 5.8, 5.8, 5.9, 5.9, 4.7], "bond_A": [2.018, 2.09, 2.089, 2.089, 2.089, 2.089, 2.09, 2.018], "bader_charge_e": [2.56, 2.68, 2.68, 2.68, 2.68, 2.68, 2.68, 2.56]}, "spacings_between_them_A": [2.452, 2.484, 2.473, 2.477, 2.473, 2.484, 2.452], "their_changes_from_the_crystal's_percent": [-0.9, 0.4, -0.1, 0.1, -0.1, 0.4, -0.9], "each_face's_anions_and_any_foreign_ones_inside": {"top": ["2 O on 2 cations at 1.97 Å, -1.23 e", "1 O on 3 cations at 2.08 Å, -1.32 e"], "bottom": ["2 O on 2 cations at 1.97 Å, -1.23 e", "1 O on 3 cations at 2.08 Å, -1.32 e"]}, "cell_A": [[5.209, 0.0, 0.0], [0.0, 5.694, 0.0], [0.0, 0.0, 33.4]], "fractional_positions": {"O": "0.5862 0.4048 0.7904; 0.0920 0.5958 0.7904; 0.9385 0.4004 0.7237; 0.4396 0.5926 0.7216; 0.4307 0.0898 0.7213; 0.9323 0.9023 0.7203; 0.5738 0.8942 0.6523; 0.0773 0.1024 0.6518; 0.0794 0.6041 0.6445; 0.5778 0.3896 0.6438; 0.9286 0.3956 0.5777; 0.4258 0.5987 0.5771; 0.4240 0.0991 0.5709; 0.9268 0.8950 0.5704; 0.5726 0.8945 0.5039; 0.0750 0.0993 0.5032; 0.0751 0.5993 0.4968; 0.5727 0.3945 0.4961; 0.9270 0.3952 0.4296; 0.4242 0.5991 0.4291; 0.4260 0.0989 0.4229; 0.9289 0.8957 0.4223; 0.5781 0.8898 0.3562; 0.0797 0.1043 0.3555; 0.0777 0.6026 0.3482; 0.5742 0.3945 0.3477; 0.9326 0.4025 0.2797; 0.4311 0.5901 0.2787; 0.4403 0.0929 0.2784; 0.9391 0.9006 0.2763; 0.0928 0.0964 0.2096; 0.5869 0.9049 0.2096", "Zr": "0.7843 0.6477 0.7603; 0.7469 0.1783 0.6857; 0.7503 0.6839 0.6112; 0.7494 0.1857 0.5371; 0.7496 0.6858 0.4629; 0.7506 0.1840 0.3888; 0.7473 0.6785 0.3143; 0.7849 0.1480 0.2396", "Hf": "0.2851 0.3566 0.7574; 0.2454 0.8236 0.6853; 0.2514 0.3184 0.6111; 0.2493 0.8165 0.5370; 0.2494 0.3166 0.4630; 0.2517 0.8185 0.3889; 0.2458 0.3238 0.3147; 0.2857 0.8569 0.2426"}}, "notes_on_the_results": {"doubts": ["Any faces with which it leaves its phase are passed over, so its faces needn't be those that it has at other thicknesses.", "No barrier towards the lower film was calculated, so this one may only rest on a shoulder on the way there."]}, "run_times": ["a crystal's r²SCAN+rVV10 relaxation in VASP, with steps from PET-MAD, 5 runs (12 to 24 atoms): 246 to 776 s each on 16 vCPUs (AMD EPYC, Intel Xeon).", "a search of the faces with the learned potential PET-MAD, 2 runs (48 atoms): 119 to 151 s each on 16 vCPUs (AMD EPYC).", "a film's r²SCAN+rVV10 relaxation in VASP, with steps from PET-MAD, 3 runs (48 atoms): 765 to 962 s each on 16 vCPUs (AMD EPYC, Intel Xeon).", "relaxations with the learned potential PET-MAD, 2 runs (48 atoms): 44 to 79 s each on 8 vCPUs (AMD EPYC, Intel Xeon).", "a film's single points in VASP, in r²SCAN+rVV10, r²SCAN, PBEsol and the LDA, with Bader's charges by critic2 (48 atoms): 1,345 s on 16 vCPUs (AMD EPYC).", "a film's one-shot HSE06 single point in VASP, after one in r²SCAN+rVV10 (48 atoms): 504 s on 16 vCPUs (AMD EPYC).", "a film's HSE06 single point in VASP, after one in r²SCAN+rVV10 (48 atoms): 4,848 s on 32 vCPUs (AMD EPYC).", "a crystal's single points in VASP, in r²SCAN+rVV10, r²SCAN, PBEsol and the LDA, with Bader's charges by critic2 (12 atoms): 195 s on 8 vCPUs (AMD EPYC).", "a crystal's one-shot HSE06 single point in VASP, after one in r²SCAN+rVV10, 3 runs (12 atoms): 107 to 210 s each on 8 vCPUs (AMD EPYC, Intel Xeon).", "a crystal's HSE06 single point in VASP, after one in r²SCAN+rVV10 (12 atoms): 754 s on 16 vCPUs (AMD EPYC).", "a crystal's single points in VASP, in r²SCAN+rVV10, r²SCAN, PBEsol and the LDA, with Bader's charges by critic2, 2 runs (12 atoms): 199 to 322 s each on 16 vCPUs (AMD EPYC, Intel Xeon).", "a crystal's HSE06 single point in VASP, after one in r²SCAN+rVV10, 2 runs (12 atoms): 631 to 929 s each on 32 vCPUs (AMD EPYC, Intel Xeon)."]}